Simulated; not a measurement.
{"formula": "SrGdAuTe3", "space_group": "Cmcm", "property": "refractive index and optical absorption", "method": {"name": "r²SCAN+rVV10 by independent particles, moved to HSE06's gap, without excitons, local fields, phonons or spin–orbit coupling", "program": "dft", "known_error": "We have no test on magnets, and in our tests on 54 other crystals with direct gaps over 1.2 eV, it missed the refractive index measured below the gap by 3% on average."}, "notes": ["In a magnet one shift for all transitions is crude, and those within an ion's own shell, which colour many such crystals, are missing. If p, d or f levels of Au and Te form a band edge, spin–orbit coupling mixes them, which can brighten a weak or forbidden transition, though not one that parity forbids, and can shrink the spread between polarisations. r²SCAN+rVV10 misplaces the f levels of Gd, so the transitions from or to them are unreliable.", "The onsets share the error of HSE06's gap. In our tests on 150 semiconductors to which it gave 1 to 4 eV, HSE06 missed the measured gap by 0.3 eV on average, and was up to about 1 eV too narrow in ionic ones.", "The remaining notes are on the crystal's structure and ground state.", "Without spin–orbit coupling, a narrow gap in r²SCAN+rVV10 of a compound of Sb, Te, Hg or Tl can be too wide as well as too narrow.", "With spin–orbit coupling a gap in r²SCAN+rVV10 is usually too narrow, so it needn't be nearer the real one than the gap without.", "r²SCAN+rVV10 can choose the wrong magnetic order, or give one to a crystal that really has none."], "caution": "Some of these results are doubtful; see the notes after them.", "structure": {"cell": {"a": 4.373, "b": 14.658, "c": 11.388}, "sites": [["Sr", "4c", 0, 0.2371, 0.25], ["Gd", "4a", 0, 0, 0], ["Au", "4c", 0, 0.5325, 0.25], ["Te", "4c", 0, 0.9119, 0.25], ["Te", "8f", 0, 0.3549, 0.5567]], "relaxed_in": "r²SCAN+rVV10", "starting_structure": "a calculated one from the Alexandria database"}, "values": {"refractive_index_at_long_wavelengths": 3.03, "electronic_permittivity": 9.2, "refractive_index_at_589_nm": 3.57, "refractive_index_at_589_nm_by_polarisation": {"along a": 3.49, "along b": 3.55, "along c": 3.68}, "birefringence_at_long_wavelengths": 0.039, "birefringence_at_589_nm": 0.194, "abbe_number": null, "onset_of_direct_absorption_at_1_per_μm_eV": 1.49, "onset_above_band_gap_eV": 0.32, "onset_of_direct_absorption_at_10_per_μm_eV": 2.4, "direct_absorption_at_589_nm_per_μm": 5.3, "efficiency_of_an_ideal_solar_cell_0.5_μm_thick_by_direct_absorption_percent": 22.6}, "ground_state": {"method": "r²SCAN+rVV10", "program": "dft", "energy_above_hull_meV_per_atom": 4, "magnetic_order": "antiferromagnetic", "kind_of_order_is_decided_in_this_method": false}, "notes_on_the_results": {"notes": ["Every transition is moved up by 0.33 eV, which makes the least direct gap 1.37 eV, as in HSE06. The band gap in HSE06 is 1.17 eV, and without phonons nothing is absorbed between the two.", "The transition across r²SCAN+rVV10's least direct gap, at Γ, is weak: its Kane energy 2|p|²/m is 0.07 eV, as a mean over polarisations (0.20 along a, 0.00 along b and 0.00 along c). The first transition at that point whose mean Kane energy is 1 eV or more lies 0.52 eV higher.", "Some polarisation reaches 1 per μm at 1.39 eV, and at 1.93 eV all of them do, a spread of 0.55 eV. By axis, it is first reached at 1.39 eV along a, 1.76 eV along b and 1.93 eV along c. In between, the strongest absorption falls back to 1.9 per μm, at 1.79 eV.", "Up to 8 eV, the mean ε₂, smoothed by 0.1 eV, has a peak of 14 at 3.9 eV.", "Light of 589 nm lies above the direct gap, so the index there is the real part of a complex one, which we haven't tested and which can change fast with the wavelength. The mean index rises by 0.3209 from 656 to 486 nm, for an Abbe number of 8.0, which doesn't count, since the crystal absorbs at or near those wavelengths.", "Sunlight (AM1.5G) offers 41.5 mA/cm² above the band gap of 1.17 eV, of which a film 500 nm thick on a mirror, with no reflection at its front, absorbs 28.4 by direct transitions. With only the radiative loss of a perfect absorber with that gap, a film's efficiency would be 22.6%.", "Spin–orbit coupling, which is left out, narrows the band gap by an estimated 0.18 eV, and may move the onsets by as much. The absorption at 589 nm could then be much stronger.", "The remaining notes are on the crystal's structure and ground state.", "The magnetic order is undecided, since the lowest states are too close to rank with confidence.", "The gap depends on the order: in r²SCAN+rVV10 and on the same k-points, another state, with a net moment of 7.0 μB per formula unit, has a gap that is 0.17 eV narrower."]}, "run_times": {"this_property": ["HSE06 single point with band energies (12 atoms, 24 k-points, bands at 5 k-points, spin-polarised): 69 s on 16 vCPUs (Intel Xeon).", "PBEsol+U single point (12 atoms, 10 k-points, spin-polarised): 10 s on 4 vCPUs (AMD EPYC).", "HSE06 single point (12 atoms, 24 k-points, spin-polarised): 44 s on 16 vCPUs (Intel Xeon).", "r²SCAN+rVV10 single point with independent-particle optics (12 atoms, 120 k-points, 60-point k-mesh for the optics, 193 bands, k·p interpolation between the k-points, spin-polarised): 2.6 min on 16 vCPUs (Intel Xeon).", "r²SCAN+rVV10 single point with independent-particle optics (12 atoms, 120 k-points, 1 k-point for the optics, 54 empty bands, spin-polarised): 3.1 min on 16 vCPUs (Intel Xeon).", "Together these used 2.0 vCPU-hours."]}}